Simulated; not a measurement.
{"series": "Scattering at the faces of Mo (bcc), with a thin quenched layer of SiO2 with about 4 more O atoms on each nm²", "what_changes": "the face", "about": "These values are gathered from the members' own records, and the series may have further members that aren't given here. A pair of members is compared in the methods that have both. The methods disagree on it if two put it in opposite orders, each by more than any stated margin, and it's otherwise too close to tell if one is within that margin. Signs are counted likewise. A percentage is null where the mean size is within the margin. Agreement between methods doesn't show that they're right.", "quantities": [{"quantity": "drift_lost", "methods_and_checks": ["Plane-wave PAW DFT in the DFT code gave the probabilities with which the face reflects each Bloch state at the Fermi level of a half-infinite crystal into each other one. Boltzmann's equation then gave what that costs a current along the face, with the crystal's own band velocities and one mean free path for all states. Nothing is fitted. Structures were relaxed in r²SCAN (with rVV10 under a sheet), in cells about 1 nm wide, but for steps and ordered layers. A learned potential first relaxed any defects and roughness, and annealed or melted any cover that was laid at random, which may have ordered. All methods share those structures. Faces and their endings were chosen by their geometry, and not by their energies. drift_lost is 0 for a face that keeps every electron's velocity along it, and 1 for a diffuse one, and it passes 1 where electrons are turned back. One minus it is the specularity that gives a thick film the same resistivity under Fuchs' boundary condition on this crystal's own Fermi surface. That isn't the one that the free-electron formula would fit, nor the share that keeps its wavevector. The added resistivity times the thickness is for one such face on a film that is much thicker than the mean free path, and doesn't depend on that path. Both are means over the current's directions in the face, unless one is named. A point defect's cross-section is the rise in drift_lost over the flat bare face's, times the area for each defect. The atoms are frozen. Left out are roughness on scales beyond the cell, any conduction by surface states or by a covering layer itself, collisions while an electron lingers at the face, and a thin film's own quantised bands. This method missed its lab check. The main method differed from 14 measured rises in resistivity of thin single-crystal films, of 6 elemental metals, by a factor of 1.8 on average (all too low), with a guessed roughness or cover and the other face diffuse. In the one magnet it was over fourfold too low. It differed from 12 measured effects of covering or roughening a face by a factor of 2.0 on average, and on differences between one metal's covers did hardly better than predicting none. Nearly all of those measurements are from one laboratory. No compound has a firm check. Earlier calculations of scattering at faces missed too. For adsorbates in eight small cells, a cutoff of 570 eV, a thicker slab and a denser self-consistent mesh each moved drift_lost by at most 1.5%, four times the summed k-points by at most 3% (but one bare face's by 7%), and a deeper and finer relaxation by at most 6%. Cells 1.5 times as wide moved it by at most 3% for four rough faces and by +13% for an oxidised one, and raised four lone adsorbates' cross-sections by 0 to 23%. A smearing of 0.2 eV can itself change a face's reflections. Quantum wave packets, in tight-binding models fitted to DFT, were run on wide unrelaxed films 4 to 10 nm thick, with a lifetime of 15 fs. Their rise over the bulk's resistivity was the following multiple of this model's for the same finite film: 1.07 to 1.4 for rough Cu(111) and Cu(100), 1.4 to 1.6 for rough Rh(111), 1.6 to 2.4 for rough Mo(100), 0.8 to 0.9 for flat Cu(111), 1.2 to 1.3 for flat Rh(111), and 1.6 to 1.9 for flat Mo(100). On flat Cu(100) they gave a rise of 2 to 4%, where this model gives under 0.5%."], "members": [{"member": "Mo(110)"}, {"member": "Mo(100)", "note": "In this cell the flat bare face is reconstructed, with its outermost atoms 0.25 Å rms off the crystal's period. It may differ in another cell or when warm.", "r²SCAN": 0.786, "PBEsol": 0.787, "LAK": 0.789}, {"member": "Mo(211)", "r²SCAN": 0.733, "PBEsol": 0.754, "LAK": 0.734}]}, {"quantity": "one face's added resistivity times the film's thickness, in µΩ cm nm", "methods_and_checks": ["Plane-wave PAW DFT in the DFT code gave the probabilities with which the face reflects each Bloch state at the Fermi level of a half-infinite crystal into each other one. Boltzmann's equation then gave what that costs a current along the face, with the crystal's own band velocities and one mean free path for all states. Nothing is fitted. Structures were relaxed in r²SCAN (with rVV10 under a sheet), in cells about 1 nm wide, but for steps and ordered layers. A learned potential first relaxed any defects and roughness, and annealed or melted any cover that was laid at random, which may have ordered. All methods share those structures. Faces and their endings were chosen by their geometry, and not by their energies. drift_lost is 0 for a face that keeps every electron's velocity along it, and 1 for a diffuse one, and it passes 1 where electrons are turned back. One minus it is the specularity that gives a thick film the same resistivity under Fuchs' boundary condition on this crystal's own Fermi surface. That isn't the one that the free-electron formula would fit, nor the share that keeps its wavevector. The added resistivity times the thickness is for one such face on a film that is much thicker than the mean free path, and doesn't depend on that path. Both are means over the current's directions in the face, unless one is named. A point defect's cross-section is the rise in drift_lost over the flat bare face's, times the area for each defect. The atoms are frozen. Left out are roughness on scales beyond the cell, any conduction by surface states or by a covering layer itself, collisions while an electron lingers at the face, and a thin film's own quantised bands. This method missed its lab check. The main method differed from 14 measured rises in resistivity of thin single-crystal films, of 6 elemental metals, by a factor of 1.8 on average (all too low), with a guessed roughness or cover and the other face diffuse. In the one magnet it was over fourfold too low. It differed from 12 measured effects of covering or roughening a face by a factor of 2.0 on average, and on differences between one metal's covers did hardly better than predicting none. Nearly all of those measurements are from one laboratory. No compound has a firm check. Earlier calculations of scattering at faces missed too. For adsorbates in eight small cells, a cutoff of 570 eV, a thicker slab and a denser self-consistent mesh each moved drift_lost by at most 1.5%, four times the summed k-points by at most 3% (but one bare face's by 7%), and a deeper and finer relaxation by at most 6%. Cells 1.5 times as wide moved it by at most 3% for four rough faces and by +13% for an oxidised one, and raised four lone adsorbates' cross-sections by 0 to 23%. A smearing of 0.2 eV can itself change a face's reflections. Quantum wave packets, in tight-binding models fitted to DFT, were run on wide unrelaxed films 4 to 10 nm thick, with a lifetime of 15 fs. Their rise over the bulk's resistivity was the following multiple of this model's for the same finite film: 1.07 to 1.4 for rough Cu(111) and Cu(100), 1.4 to 1.6 for rough Rh(111), 1.6 to 2.4 for rough Mo(100), 0.8 to 0.9 for flat Cu(111), 1.2 to 1.3 for flat Rh(111), and 1.6 to 1.9 for flat Mo(100). On flat Cu(100) they gave a rise of 2 to 4%, where this model gives under 0.5%."], "members": [{"member": "Mo(110)"}, {"member": "Mo(100)", "note": "In this cell the flat bare face is reconstructed, with its outermost atoms 0.25 Å rms off the crystal's period. It may differ in another cell or when warm.", "r²SCAN": 10.05, "PBEsol": 9.64, "LAK": 10.61}, {"member": "Mo(211)", "r²SCAN": 8.41, "PBEsol": 8.4, "LAK": 8.7}]}]}